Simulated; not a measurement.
{"formula": "TaPd3", "space_group": "I4/mmm", "property": "relaxed structure and ground state", "method": {"name": "optB86b-vdW", "program": "VASP 6.6.1", "in_general": "The crystal is relaxed with density functional theory in VASP, a plane-wave PAW code, using optB86b-vdW, a nonlocal van der Waals functional, with spin. DFT starts from a learned potential's guess (PET-MAD or PET-OMat) where that lies near the starting structure, and from the starting structure too where the guess goes far. A few collinear magnetic orders are tried wherever a moment survives, and the relaxation keeps the starting symmetry unless such an order lowers it. All this is at 0 K, for perfectly ordered crystals, without zero-point energy, spin–orbit coupling or a Hubbard U. VASP gives the energies, forces and stresses, and our own optimiser moves the atoms and the cell, with the stress corrected for the finite cutoff."}, "values": {"volume_Å3_per_atom": 15.21, "density_g_per_cm3": 13.66, "formation_energy_eV_per_atom": -0.503, "band_gap_eV": 0.0, "magnetic_order": "none"}, "structure": {"cell": {"a": 3.899, "c": 8.003}, "sites": [["Ta", "2a", 0, 0, 0], ["Pd", "2b", 0, 0, 0.5], ["Pd", "4d", 0, 0.5, 0.25]], "relaxed_in": "optB86b-vdW", "starting_structure": "a measured one from the Crystallography Open Database", "before_relaxation": {"space_group": "I4/mmm", "cell": {"a": 3.88, "c": 7.978}, "sites": [["Ta", "2a", 0, 0, 0], ["Pd", "2b", 0, 0, 0.5], ["Pd", "4d", 0, 0.5, 0.25]]}}, "measured": ["Measured at an unlisted temperature: a = 3.880 Å and c = 7.978 Å (Transactions of the Metallurgical Society of AIME 227, 1028, 1963; COD 1523443). The relaxed volume is 1.3% larger."], "notes_on_the_results": {"notes": ["Relaxed TaPd₃: space group I4/mmm, 4 atoms in the primitive cell, 15.21 Å³ per atom, 13.66 g/cm³", "Neighbours: Ta has 12 Pd (4 at 2.76 and 8 at 2.79 Å) [cuboctahedron]. Pd1 has 4 Ta at 2.76 Å and 8 Pd at 2.79 Å [cuboctahedron]. Pd2 has 8 Pd (4 at 2.76 and 4 at 2.79 Å) and 4 Ta at 2.79 Å [cuboctahedron]. The shortest Ta–Ta distance is 3.90 Å.", "Formation energy: −0.503 eV per atom, from bcc Ta (space group Im-3m) and fcc Pd (space group Fm-3m, ferromagnetic in optB86b-vdW, unlike the real metal).", "Magnetism: no moments. No lower state came from starting with parallel spins.", "Band gap (optB86b-vdW): none, so it is a metal. The density of states at the Fermi level, averaged over about 0.1 eV, is 0.36 per eV per atom."]}, "run_times": {"this_calculation": ["VASP, optB86b-vdW single point, 3 runs (4 atoms, light settings): from 23 s (75 k-points, spin-polarised) to 42 s (400 k-points, spin-polarised) on 16 vCPUs (Intel Xeon), summing to 89 s.", "The learned potential PET-OMat, finite-difference Hessian to precondition DFT's relaxation, 2 runs (4 atoms): 11 s each on 4 vCPUs (AMD EPYC).", "VASP, optB86b-vdW relaxation, 2 runs (4 atoms, 3 steps): 74 s (400 k-points) and 4.2 min (2,025 k-points) on 16 vCPUs.", "VASP, optB86b-vdW single point with band energies (4 atoms, 800 k-points, bands at 199 k-points): 60 s on 16 vCPUs (AMD EPYC).", "Together these used 2.1 vCPU-hours."]}}